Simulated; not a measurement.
{"series": "AlN with n Gd on cation sites, in a cell of 48 formula units, as a film at -2% strain", "what_changes": "the number n", "about": "These values are gathered from the members' own records, and the series may have further members that aren't given here. A pair of members is compared in the methods that have both. The methods disagree on it if two put it in opposite orders, each by more than any stated margin, and it's otherwise too close to tell if one is within that margin. Signs are counted likewise. A percentage is null where the mean size is within the margin. Agreement between methods doesn't show that they're right.", "quantities": [{"quantity": "the wurtzite phase's gap, in eV", "methods_and_checks": ["DFT, from structures that the learned potential PET-MAD proposed. Each semilocal functional has its own relaxations, and any other method is a single point on those of r²SCAN+rVV10. A film is a bulk cell, strained from its own composition's stress-free wurtzite phase. The gap counts a defect's level. The nearest checks against measurements follow. The HSE06 gap, against AlScN, AlBN, AlYN and ZnMgO films: 12% off on 13 values (mark 10%); the changes are 39% off; 7 of 8 go the right way. This missed our marks."], "members": [{"member": "n = 0 (Al48N48)", "r²SCAN+rVV10": 5.27, "r²SCAN": 5.27, "PBEsol": 4.45, "LDA": 4.77, "HSE06": 6.02, "G₀W₀@r²SCAN": 6.83}, {"member": "n = 4 (Al44Gd4N48)", "r²SCAN+rVV10": 4.2, "r²SCAN": 4.22, "PBEsol": 3.51, "LDA": 3.72, "HSE06": 4.96}, {"member": "n = 8 (Al40Gd8N48)", "r²SCAN+rVV10": 3.78, "r²SCAN": 3.8, "PBEsol": 3.14, "LDA": 3.33, "HSE06": 4.51}, {"member": "n = 16 (Al32Gd16N48)", "r²SCAN+rVV10": 3.04, "r²SCAN": 3.07, "PBEsol": 2.56, "LDA": 2.63, "HSE06": 3.76}], "agreement": {"margin": 0.03, "all methods": {"on_each_member's_sign": {"agree": 4, "disagree": 0}, "on_each_pair's_order": {"agree": 6, "disagree": 0}}, "r²SCAN against r²SCAN+rVV10": {"on_each_member's_sign": {"agree": 4, "disagree": 0}, "on_each_pair's_order": {"agree": 6, "disagree": 0}, "mean_difference": 0.0175, "mean_absolute_difference_as_percent_of_the_mean_size": 0.4, "mean_absolute_difference_in_changes_between_members_as_percent_of_their_mean_size": 1.3}, "PBEsol against r²SCAN+rVV10": {"on_each_member's_sign": {"agree": 4, "disagree": 0}, "on_each_pair's_order": {"agree": 6, "disagree": 0}, "mean_difference": -0.657, "mean_absolute_difference_as_percent_of_the_mean_size": 16.1, "mean_absolute_difference_in_changes_between_members_as_percent_of_their_mean_size": 15.0}, "LDA against r²SCAN+rVV10": {"on_each_member's_sign": {"agree": 4, "disagree": 0}, "on_each_pair's_order": {"agree": 6, "disagree": 0}, "mean_difference": -0.46, "mean_absolute_difference_as_percent_of_the_mean_size": 11.3, "mean_absolute_difference_in_changes_between_members_as_percent_of_their_mean_size": 4.2}, "HSE06 against r²SCAN+rVV10": {"on_each_member's_sign": {"agree": 4, "disagree": 0}, "on_each_pair's_order": {"agree": 6, "disagree": 0}, "mean_difference": 0.74, "mean_absolute_difference_as_percent_of_the_mean_size": 18.2, "mean_absolute_difference_in_changes_between_members_as_percent_of_their_mean_size": 2.0}}}, {"quantity": "the barrier to uniform reversal by the layered hexagonal structure, in meV per formula unit", "methods_and_checks": ["DFT, from structures that the learned potential PET-MAD proposed. Each semilocal functional has its own relaxations, and any other method is a single point on those of r²SCAN+rVV10. A film is a bulk cell, strained from its own composition's stress-free wurtzite phase. A barrier is its top over the starting state, so it leaves out the larger climb from any lower structure on the way. Barriers have no measured values. The nearest checks against measurements follow, for r²SCAN+rVV10. The steepest slope of a uniform reversal's energy against its polarisation, in stress-free cells, against alloy films' coercive fields: 4.0 times as large on 9 values (mark 50%). This missed our marks. In clamped AlScN it's 6 times. Films switch by nuclei and moving walls. That slope's relative changes, against those of coercive fields: the changes are 39% off; 12 of 14 go the right way. This met our marks."], "members": [{"member": "n = 0 (Al48N48)", "r²SCAN+rVV10": 609.6, "r²SCAN": 611.4, "PBEsol": 567.5, "LDA": 583.8, "HSE06": 603.5, "RPA@r²SCAN": 605.1}, {"member": "n = 4 (Al44Gd4N48)", "r²SCAN+rVV10": 581.9, "r²SCAN": 579.5, "PBEsol": 541.1, "LDA": 558.3, "HSE06": 574.6}, {"member": "n = 8 (Al40Gd8N48)", "r²SCAN+rVV10": 552.9, "r²SCAN": 538.0, "PBEsol": 518.0, "LDA": 536.7, "HSE06": 545.0}, {"member": "n = 16 (Al32Gd16N48)", "r²SCAN+rVV10": 473.5, "r²SCAN": 460.6, "PBEsol": 444.9, "LDA": 465.0, "HSE06": 461.0}], "agreement": {"margin": 2.0, "all methods": {"on_each_member's_sign": {"agree": 4, "disagree": 0}, "on_each_pair's_order": {"agree": 6, "disagree": 0}}, "r²SCAN against r²SCAN+rVV10": {"on_each_member's_sign": {"agree": 4, "disagree": 0}, "on_each_pair's_order": {"agree": 6, "disagree": 0}, "mean_difference": -7.1, "mean_absolute_difference_as_percent_of_the_mean_size": 1.4, "mean_absolute_difference_in_changes_between_members_as_percent_of_their_mean_size": 13.9}, "PBEsol against r²SCAN+rVV10": {"on_each_member's_sign": {"agree": 4, "disagree": 0}, "on_each_pair's_order": {"agree": 6, "disagree": 0}, "mean_difference": -36.6, "mean_absolute_difference_as_percent_of_the_mean_size": 6.6, "mean_absolute_difference_in_changes_between_members_as_percent_of_their_mean_size": 10.6}, "LDA against r²SCAN+rVV10": {"on_each_member's_sign": {"agree": 4, "disagree": 0}, "on_each_pair's_order": {"agree": 6, "disagree": 0}, "mean_difference": -18.5, "mean_absolute_difference_as_percent_of_the_mean_size": 3.3, "mean_absolute_difference_in_changes_between_members_as_percent_of_their_mean_size": 13.6}, "HSE06 against r²SCAN+rVV10": {"on_each_member's_sign": {"agree": 4, "disagree": 0}, "on_each_pair's_order": {"agree": 6, "disagree": 0}, "mean_difference": -8.45, "mean_absolute_difference_as_percent_of_the_mean_size": 1.5, "mean_absolute_difference_in_changes_between_members_as_percent_of_their_mean_size": 4.5}}}, {"quantity": "the barrier on the lowest free path found, in meV per formula unit", "methods_and_checks": ["DFT, from structures that the learned potential PET-MAD proposed. Each semilocal functional has its own relaxations, and any other method is a single point on those of r²SCAN+rVV10. A film is a bulk cell, strained from its own composition's stress-free wurtzite phase. A barrier is its top over the starting state, so it leaves out the larger climb from any lower structure on the way. On a free path the rows of atoms needn't reverse in step, so its barrier depends on the cell's size. The main method is r²SCAN+rVV10. The other methods have only the saddle that is highest in the main one. Barriers have no measured values. The nearest checks against measurements follow, for r²SCAN+rVV10. The steepest slope of a uniform reversal's energy against its polarisation, in stress-free cells, against alloy films' coercive fields: 4.0 times as large on 9 values (mark 50%). This missed our marks. In clamped AlScN it's 6 times. Films switch by nuclei and moving walls. That slope's relative changes, against those of coercive fields: the changes are 39% off; 12 of 14 go the right way. This met our marks."], "members": [{"member": "n = 0 (Al48N48)", "r²SCAN+rVV10": 106.1, "r²SCAN": 101.7, "PBEsol": 104.1, "LDA": 108.2, "HSE06": 102.7}, {"member": "n = 4 (Al44Gd4N48)", "r²SCAN+rVV10": 72.0, "r²SCAN": 68.1, "PBEsol": 72.3, "LDA": 75.4, "HSE06": 68.1}, {"member": "n = 8 (Al40Gd8N48)", "r²SCAN+rVV10": 73.0, "r²SCAN": 68.9, "PBEsol": 71.5, "LDA": 74.6, "HSE06": 67.9}, {"member": "n = 16 (Al32Gd16N48)", "note": "Its own record lists a doubt. On the free path HSE06 has only a point at the r²SCAN+rVV10 top, and is much lower there. Its own top may lie elsewhere on that path and be higher.", "r²SCAN+rVV10": 21.7, "r²SCAN": 16.6, "PBEsol": 24.6, "LDA": 27.5, "HSE06": 13.6}], "agreement": {"margin": 2.0, "all methods": {"on_each_member's_sign": {"agree": 4, "disagree": 0}, "on_each_pair's_order": {"agree": 5, "disagree": 0, "too_close_to_tell": 1}}, "r²SCAN against r²SCAN+rVV10": {"on_each_member's_sign": {"agree": 4, "disagree": 0}, "on_each_pair's_order": {"agree": 5, "disagree": 0, "too_close_to_tell": 1}, "mean_difference": -4.37, "mean_absolute_difference_as_percent_of_the_mean_size": 6.4, "mean_absolute_difference_in_changes_between_members_as_percent_of_their_mean_size": 1.5}, "PBEsol against r²SCAN+rVV10": {"on_each_member's_sign": {"agree": 4, "disagree": 0}, "on_each_pair's_order": {"agree": 5, "disagree": 0, "too_close_to_tell": 1}, "mean_difference": -0.075, "mean_absolute_difference_as_percent_of_the_mean_size": 2.5, "mean_absolute_difference_in_changes_between_members_as_percent_of_their_mean_size": 6.5}, "LDA against r²SCAN+rVV10": {"on_each_member's_sign": {"agree": 4, "disagree": 0}, "on_each_pair's_order": {"agree": 5, "disagree": 0, "too_close_to_tell": 1}, "mean_difference": 3.23, "mean_absolute_difference_as_percent_of_the_mean_size": 4.7, "mean_absolute_difference_in_changes_between_members_as_percent_of_their_mean_size": 5.5}, "HSE06 against r²SCAN+rVV10": {"on_each_member's_sign": {"agree": 4, "disagree": 0}, "on_each_pair's_order": {"agree": 5, "disagree": 0, "too_close_to_tell": 1}, "mean_difference": -5.12, "mean_absolute_difference_as_percent_of_the_mean_size": 7.5, "mean_absolute_difference_in_changes_between_members_as_percent_of_their_mean_size": 6.0}}}, {"quantity": "the polarisation that reverses by the layered hexagonal structure, in μC/cm²", "methods_and_checks": ["DFT, from structures that the learned potential PET-MAD proposed. Each semilocal functional has its own relaxations, and any other method is a single point on those of r²SCAN+rVV10. A film is a bulk cell, strained from its own composition's stress-free wurtzite phase. The nearest checks against measurements follow, for r²SCAN+rVV10. The polarisation, against the remanent one of AlScN, AlBN, AlYN, AlGdN, GaScN and ZnMgO films: 7% off on 15 values (mark 10%); the changes are 37% off; 6 of 6 go the right way. This met our marks."], "members": [{"member": "n = 0 (Al48N48)", "r²SCAN+rVV10": 144.7, "r²SCAN": 144.4, "PBEsol": 143.8, "LDA": 146.3}, {"member": "n = 4 (Al44Gd4N48)", "r²SCAN+rVV10": 137.3, "r²SCAN": 136.9, "PBEsol": 136.5, "LDA": 138.8}, {"member": "n = 8 (Al40Gd8N48)", "r²SCAN+rVV10": 131.5, "r²SCAN": 131.0, "PBEsol": 130.7, "LDA": 132.9}, {"member": "n = 16 (Al32Gd16N48)", "r²SCAN+rVV10": 119.1, "r²SCAN": 118.6, "PBEsol": 118.2, "LDA": 120.3}], "agreement": {"margin": 0.3, "all methods": {"on_each_member's_sign": {"agree": 4, "disagree": 0}, "on_each_pair's_order": {"agree": 6, "disagree": 0}}, "r²SCAN against r²SCAN+rVV10": {"on_each_member's_sign": {"agree": 4, "disagree": 0}, "on_each_pair's_order": {"agree": 6, "disagree": 0}, "mean_difference": -0.425, "mean_absolute_difference_as_percent_of_the_mean_size": 0.3, "mean_absolute_difference_in_changes_between_members_as_percent_of_their_mean_size": 0.8}, "PBEsol against r²SCAN+rVV10": {"on_each_member's_sign": {"agree": 4, "disagree": 0}, "on_each_pair's_order": {"agree": 6, "disagree": 0}, "mean_difference": -0.85, "mean_absolute_difference_as_percent_of_the_mean_size": 0.6, "mean_absolute_difference_in_changes_between_members_as_percent_of_their_mean_size": 0.5}, "LDA against r²SCAN+rVV10": {"on_each_member's_sign": {"agree": 4, "disagree": 0}, "on_each_pair's_order": {"agree": 6, "disagree": 0}, "mean_difference": 1.43, "mean_absolute_difference_as_percent_of_the_mean_size": 1.1, "mean_absolute_difference_in_changes_between_members_as_percent_of_their_mean_size": 1.6}}}]}